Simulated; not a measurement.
{"formula": "Y2MgIr2", "space_group": "C2/c", "property": "electric field gradients and quadrupole couplings", "method": {"name": "r²SCAN", "program": "dft", "known_error": "These runs use's own PAW data, which differ from the ground state's."}, "notes": ["The gradients are for atoms at rest. Vzz is the tensor's principal value of largest size. A coupling is the size of eQVzz/h, for the isotope's tabulated quadrupole moment Q (Stone, IAEA, INDC(NDS)-0833, 2021).", "Spin–orbit coupling is left out, which can move the gradients at and beside Ir. In our tests it moved some heavy elements' by next to nothing, and Bi's in Bi₂Se₃ by over half."], "caution": "Some of these results are doubtful; see the notes after them.", "structure": {"cell": {"a": 10.204, "b": 5.44, "c": 8.04, "beta": 107.92}, "sites": [["Y", "8f", 0.1456, 0.1538, 0.1469], ["Mg", "4e", 0, 0.6328, 0.25], ["Ir", "8f", 0.1401, 0.3444, 0.5156]], "relaxed_in": "r²SCAN", "starting_structure": "a calculated one from the Alexandria database"}, "values": {"sites": {"Y": {"Vzz_1e21_V_per_m2": 6.9, "asymmetry": 0.82}, "Mg": {"Vzz_1e21_V_per_m2": -2.88, "asymmetry": 0.31, "isotope": "25Mg", "quadrupole_coupling_size_MHz": 13.9, "highest_NQR_line_MHz": 4.08}, "Ir": {"Vzz_1e21_V_per_m2": -31.0, "asymmetry": 0.21, "Vzz_axis": "towards a neighbouring Ir", "isotope": "191Ir", "quadrupole_coupling_size_MHz": 611, "highest_NQR_line_MHz": 308}}}, "ground_state": {"method": "r²SCAN", "program": "dft", "energy_above_hull_meV_per_atom": 28, "magnetic_order": "none"}, "notes_on_the_results": {"notes": ["By Löwdin's projections in the DFT code, Ir's d orbitals hold 8.27 electrons, and dxy + dx²−y² − (dxz + dyz)/2 − dz² is +0.18, with z along the axis of Vzz. These counts move charge from anions to cations, so they compare only between sites with like neighbours, and to about 0.03 electron. A positive imbalance makes Vzz more positive, but uneven p orbitals, which aren't counted, often outweigh it.", "The gradient at Ir is less sure than the known error says.", "At Y and Mg, a coarser mesh of k-points may change the gradient by up to a quarter, or by 0.04 × 10²¹ V/m² where it is small.", "Where the asymmetry is near 1, Vzz's sign and axis say little.", "The remaining notes are on the crystal's structure and ground state.", "The crystal lies 28 meV per atom above another structure of this formula, one from Alexandria in space group Immm."]}, "run_times": {"this_property": ["r²SCAN single point with electric field gradients (10 atoms, 1,920 k-points): 32 s on 16 vCPUs (Intel Xeon).", "r²SCAN single point with electric field gradients on a coarser k-mesh as a check (10 atoms, 1,008 k-points): 79 s on 4 vCPUs (Intel Xeon).", "r²SCAN single point (10 atoms, 450 k-points): 12 s on 16 vCPUs (AMD EPYC).", "Together these used 17 vCPU-minutes."]}}